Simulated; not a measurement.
{"formula": "Mg4Ir2SnSi", "space_group": "P-6m2", "property": "orbital make-up of the electronic states", "method": {"name": "r²SCAN, with Löwdin's projections of the states", "program": "our DFT code", "known_error": "In our tests on 61 crystals, our DFT code and VASP agreed within 0.05 eV on a centre and 1 point on a share nine times in ten, but another choice of orbitals often changes a share by 10 to 60% of itself, and typically moves a centre by 0.1 eV, or by 0.3 for an early metal's d and 0.7 for a metal's p."}, "notes": ["Our DFT code projects the states on free atoms' orbitals, made orthogonal by Löwdin's method, and our own script averages over energy, so counts and shares are approximate.", "A shell's centre is the mean energy of the middle 80% of its filled states, over all its element's atoms, and its marks are the means around their 10% and 90% points. Its count includes its share of the bonds, so a formally empty shell has one too.", "Energies are from the Fermi level, and states are counted down to −12 eV, or −17 for Sn 5s, Sn 5p and Si 3p. A shell may have gaps between its marks, so its centre is a mean and needn't be a level. Weight in a distant band can pull a mark far out, and the centre too.", "Densities of states are of both spins, and are converged to about 5%, except beside narrow peaks and in dips. Those at the Fermi level are averaged over about 0.1 eV, so beside a steep edge they take in its tail.", "The rest of the states lies in shells that aren't named, such as most elements' outer s, or in no orbital, as between the atoms. Most metals' empty p shells aren't projected on, so their neighbours' counts and shares take in part of that weight.", "These states are calculated without spin–orbit coupling, which would split Ir 5d and Sn 5p."], "values": {"filled_shells": {"Ir 5d": {"electrons_per_atom": 8.5, "centre_eV": -2.72, "lower_mark_eV": -4.5, "upper_mark_eV": -1.1}, "Sn 5s": {"electrons_per_atom": 1.5, "centre_eV": -8.26, "lower_mark_eV": -9.9, "upper_mark_eV": -3.3}, "Sn 5p": {"electrons_per_atom": 3.4, "centre_eV": -3.5, "lower_mark_eV": -5.8, "upper_mark_eV": -0.5}, "Si 3p": {"electrons_per_atom": 3.4, "centre_eV": -3.37, "lower_mark_eV": -5.6, "upper_mark_eV": -0.5}}, "states_at_the_fermi_level_per_eV_per_atom": 0.29, "mean_states_per_eV_per_atom_in_ranges_from_the_fermi_level": {"−1.5 to 0 eV": 0.51, "−0.3 to 0 eV": 0.46, "0 to 0.3 eV": 0.2, "0 to 1.5 eV": 0.18}, "shares_at_the_fermi_level_percent": {"Ir 5d": 29, "Sn 5p": 17, "Si 3p": 17, "Sn 5s": 1, "the rest": 35}, "states_at_the_fermi_level_per_eV_per_atom_of_its_element": {"Ir 5d": 0.34, "Sn 5s": 0.032, "Sn 5p": 0.4, "Si 3p": 0.39}}, "structure": {"cell": {"a": 4.368, "c": 8.705}, "sites": [["Mg", "2g", 0, 0, 0.335], ["Mg", "2h", "1/3", "2/3", 0.1761], ["Ir", "1a", 0, 0, 0], ["Ir", "1d", "1/3", "2/3", 0.5], ["Sn", "1e", "2/3", "1/3", 0], ["Si", "1f", "2/3", "1/3", 0.5]], "relaxed_in": "r²SCAN", "starting_structure": "a calculated one from the Open Quantum Materials Database"}, "ground_state": {"method": "r²SCAN", "program": "our DFT code", "energy_above_hull_meV_per_atom": 64, "magnetic_order": "none"}, "notes_on_the_results": {"notes": ["Within 1.5 eV of the Fermi level the density of states, per eV and atom and averaged over about 0.1 eV, is highest (0.60) at −1.20 eV. It stays above half of that from −1.68 to −0.03 eV, which reaches beyond those 1.5 eV. Within 1.5 eV of the Fermi level it is lowest (0.14) at +0.60 eV."]}, "run_times": {"this_property": ["Our DFT code, r²SCAN single point with density of states (8 atoms, 324 k-points, 2,312-point k-mesh for the density of states): 45 s on 4 vCPUs (AMD EPYC)."]}}